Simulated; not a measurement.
{"formula": "ZrIBr2", "space_group": "Ama2", "property": "electric field gradients and quadrupole couplings", "method": {"name": "r²SCAN+rVV10", "program": "dft", "known_error": "In our tests on 74 crystals, none a known magnet or with a U, 83 quadrupole couplings lay typically 10% from the measured ones, but small ones can be far off, and in four salts with nearly degenerate d orbitals Fe's Mössbauer splittings were mostly 1.6 to 3 times too large."}, "notes": ["The gradients are for atoms at rest. Vzz is the tensor's principal value of largest size. A coupling is the size of eQVzz/h, for the isotope's tabulated quadrupole moment Q (Stone, IAEA, INDC(NDS)-0833, 2021). A site's number counts its element's sites in the structure's order.", "Spin–orbit coupling is left out, which can move the gradients at and beside I. In our tests it moved some heavy elements' by next to nothing, and Bi's in Bi₂Se₃ by over half.", "The gradients are those of the magnetic state, whose order, uneven filling of the orbitals or slight distortion can give a site a gradient or an asymmetry that the structure's symmetry forbids. Where it makes a site's atoms differ, the largest is given. An NQR line leaves out the hyperfine field of that order, which would split it.", "The remaining notes are on the crystal's structure and ground state.", "The ground state's two gaps alone don't show whether spin–orbit coupling has inverted the bands.", "r²SCAN+rVV10 can choose the wrong magnetic order, or give one to a crystal that really has none."], "caution": "Some of these results are doubtful; see the notes after them.", "values": {"sites": {"Zr": {"Vzz_1e21_V_per_m2": -12.0, "asymmetry": 0.07, "isotope": "91Zr", "quadrupole_coupling_size_MHz": 50.9, "highest_NQR_line_MHz": 15.3}, "I": {"Vzz_1e21_V_per_m2": -16.0, "asymmetry": 0.96, "isotope": "127I", "quadrupole_coupling_size_MHz": 267, "highest_NQR_line_MHz": 71.0}, "Br1": {"Vzz_1e21_V_per_m2": -10.9, "asymmetry": 0.68, "Vzz_axis": "at 90° to its shortest bond (to Zr)", "isotope": "79Br", "quadrupole_coupling_size_MHz": 81.2, "highest_NQR_line_MHz": 43.7}, "Br2": {"Vzz_1e21_V_per_m2": -9.98, "asymmetry": 0.69, "Vzz_axis": "at 89° to its shortest bond (to Zr)", "isotope": "79Br", "quadrupole_coupling_size_MHz": 74.5, "highest_NQR_line_MHz": 40.1}}}, "structure": {"cell": {"a": 6.307, "b": 6.821, "c": 12.45}, "sites": [["Zr", "4a", 0, 0, 0], ["I", "4b", 0.25, 0.1854, 0.1665], ["Br", "4b", 0.25, 0.1621, 0.8464], ["Br", "4b", 0.25, 0.1796, 0.4911]], "relaxed_in": "r²SCAN+rVV10", "starting_structure": "a calculated one from the Open Quantum Materials Database"}, "ground_state": {"method": "r²SCAN+rVV10", "program": "dft", "energy_above_hull_meV_per_atom": 7, "magnetic_order": "antiferromagnetic"}, "notes_on_the_results": {"notes": ["By Löwdin's projections, Br1's p orbital along the axis of Vzz holds 1.85 electrons, and the two across it 1.75 each on average; Br2's p orbital along the axis of Vzz holds 1.84 electrons, and the two across it 1.74 each on average. These counts move charge from anions to cations, so they compare only between sites with like neighbours, and to about 0.03 electron. In our tests an imbalance of under 0.2 electron followed the gradient poorly.", "Where the asymmetry is near 1, Vzz's sign and axis say little.", "The remaining notes are on the crystal's structure and ground state.", "In r²SCAN+rVV10, a gap as narrow as this crystal's is often half the real one, or less."]}, "run_times": {"this_property": ["r²SCAN+rVV10 single point with electric field gradients, 2 runs (16 atoms, spin-polarised): 2.0 min (168 k-points) and 3.5 min (350 k-points) on 16 vCPUs (Intel Xeon).", "r²SCAN+rVV10 single point (16 atoms, 192 k-points, spin-polarised): 2.3 min on 16 vCPUs (Intel Xeon).", "Together these used 2.1 vCPU-hours."]}}